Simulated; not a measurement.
{"series": "MoH2Cp2* → MoH2(Cp)* + (Cp)* (Cp is cyclopentadienyl, C5H5) on tetragonal MoSi₂(112)", "what_changes": "the layer that covers the face", "about": "These values are gathered from the members' own records, and the series may have further members that aren't given here. A pair of members is compared in the methods that have both. The methods disagree on it if two put it in opposite orders, each by more than any stated margin, and it's otherwise too close to tell if one is within that margin. Signs are counted likewise. A percentage is null where the mean size is within the margin. Agreement between methods doesn't show that they're right.", "quantities": [{"quantity": "the top above the free molecule, in eV", "methods_and_checks": ["Plane-wave PAW DFT. rev-vdW-DF2 made the structures and vibrations, from starts that learned potentials proposed, and r²SCAN+rVV10, optB88-vdW and RPBE are single points on those structures. optB88-vdW is close kin to rev-vdW-DF2, so their agreement shows little. RPBE has no dispersion, so it binds large fragments too weakly, to the slab and to each other. A star marks what is adsorbed. Energies are electronic, with no zero-point energy unless they say so. PET-MAD ran with D3 dispersion. A covered cell keeps its whole layer, and no barrier to getting through that is counted. Against 15 barriers of small molecules on Ru, Rh, Ir and NiAl, derived from measurements (three are those of functionals that match molecular beams, one of them RPBE), the mean absolute error was 0.41 eV (46% of the mean size) in rev-vdW-DF2, 0.50 (55%) in r²SCAN+rVV10, 0.35 (39%) in optB88-vdW and 0.16 (18%) in RPBE. On average rev-vdW-DF2 put the 7 from the gas 0.56 eV (77%) too low, the 5 splittings on the surface 0.29 eV (31%) too low and the 3 recombinations 0.28 eV (22%) too high. In rev-vdW-DF2, 29 differences between them of over 0.2 eV (0.87 on average) were 58% off, and 86% had the right sign. So rev-vdW-DF2 missed our pass mark (0.2 eV and 25%, with differences under 50% off and 85% right in sign). RPBE met it. Trends between faces are barely tested. No measured case had a halogen, a precursor or a large ligand, or was on Mo or a silicide. That check is of clean faces. Among spectators only two values were checked, water's binding among O on Ru and CO's barrier to burning among O on Rh (with 0.44 of a layer, against the measured 0.5), and the mean absolute error was 0.18 eV (20% of the mean size) in rev-vdW-DF2, 0.33 (37%) in r²SCAN+rVV10, 0.18 (21%) in optB88-vdW and 0.27 (30%) in RPBE. These are too few for a pass."], "members": [{"member": "none", "note": "The reactants are still whole on both sides of this saddle, so it only changes how they're bound. ", "rev-vdW-DF2": -0.15, "r²SCAN+rVV10": -0.2, "optB88-vdW": -0.23, "RPBE": 1.09}, {"member": "CH3*, 8 in the cell, or 4.8 a nm²", "note": "Its own record lists doubts. ", "rev-vdW-DF2": 2.32, "r²SCAN+rVV10": 2.28, "optB88-vdW": 2.04, "RPBE": 4.68}, {"member": "Cl*, 10 in the cell, or 6.1 a nm²", "note": "Its own record lists doubts. ", "rev-vdW-DF2": 1.84, "r²SCAN+rVV10": 1.75, "optB88-vdW": 1.55, "RPBE": 4.45}, {"member": "H*, 12 in the cell, or 7.3 a nm²", "note": "Its own record lists doubts. ", "rev-vdW-DF2": 0.85, "r²SCAN+rVV10": 0.71, "optB88-vdW": 0.83, "RPBE": 2.71}, {"member": "Si*, 26 in the cell, or 15.7 a nm²", "note": "On the lowest proposed path DFT found no saddle, and its products relaxed straight back to the reactants. The path may rise further, so the barrier is a lower bound for it. Its own record lists doubts. ", "r²SCAN+rVV10": -1.35, "optB88-vdW": -1.44, "RPBE": 0.28}, {"member": "Mo*, 32 in the cell, or 19.4 a nm²", "note": "Its own record lists doubts.", "rev-vdW-DF2": -3.99, "r²SCAN+rVV10": -4.37, "optB88-vdW": -3.83, "RPBE": -1.59}]}]}